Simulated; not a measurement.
{"material": "monolayer α-In₂Se₃ (octahedral In down) on Sb(0001)", "family": "contacts to monolayer semiconductors", "design": {"channel": "octa-down-In2Se3", "contact": "Sb", "face": null}, "system": "monolayer α-In₂Se₃ (octahedral In down) on Sb(0001)", "channel": "α-In₂Se₃ (octahedral In down)", "contact": "Sb", "contact_structure": "arsenic type", "contact_face": "(0001)", "method": "One unstrained sheet on a slab of the contact, relaxed in r²SCAN+rVV10 by our DFT code, with 0.1 eV of Gaussian smearing, from a structure that the learned potential PET-MAD had chosen and relaxed. The free sheet's HSE06 band edges, with spin–orbit shifts from r²SCAN in VASP, are placed by the electrostatic potential at the sheet's innermost atoms. The values are the cells' weighted mean.", "check_against_measurements": {"summary": "Against published spectra of 18 monolayers on clean conductors (such as those of Bruix et al.), hole barriers were 0.20 eV off (root mean square, and 0.64 at worst), and the change from one channel to another 0.13 eV off, while three monolayer transistors' electron barriers (Xing et al. and Liu et al.) were 0.16 to 0.63 eV under the calculated ones. The change from one contact to another is much less sure: in those spectra it was 0.23 eV off, no better than predicting no change (0.20), and in devices, mostly of thicker flakes that were calculated as one sheet, it was 0.34 eV off against 0.42, a gain that rests on one laboratory's series, with only 5 of 14 large calculated changes measured at half their size or more. One more measured contact gave no result, as its relaxation didn't settle. A later comparison, with one spectrum each of MoSSe, WSSe, PtTe₂, phosphorene, arsenene and PbI₂ (such as that of Sakano et al.), was worse: their hole barriers were 0.38 eV off (0.73 for phosphorene), and a change of channel 0.41 eV, against 0.73 for predicting none. Beyond those, only the dichalcogenides of Mo and W, PtSe₂, InSe and GaSe were compared. The other properties, the metallic compounds and most of the other contacts weren't.", "properties": {"electron barrier": {"bar": "missed, with an error of 0.23 eV in a change of contact in spectra, against 0.20 for predicting no change, though it met the bar in devices and, over all the spectra, for a change of channel", "least_change_taken_as_resolved": "0.45 eV"}, "hole barrier": {"bar": "missed, with an error of 0.23 eV in a change of contact in spectra, against 0.20 for predicting no change, though it met the bar in devices and, over all the spectra, for a change of channel", "least_change_taken_as_resolved": "0.45 eV"}}, "failed": {"a barrier's change between two contacts, against spectra": "an error in a change of 0.23 eV, against a bar of 0.40 and 0.20 for predicting no change, though it beat that against devices"}}, "limits": "This is an ideal, clean and static contact to an undoped sheet, unlike a metal that is evaporated straight onto one. The free sheet's edges are moved rigidly, which leaves out the contact's screening of the gap and the mixing of their states. Barriers read from transistors can be far lower. Only pure Fe, Co and Ni have spin, and no charge density wave is looked for, though a contact's free top layer can relax into one. The sheet can shift one thin slab's work function by up to about 0.3 eV.", "notes": ["its edges are moved with the potential at its middle, so once carriers enter a band that lies on one side, the barriers can be off by about 0.3 eV"], "caution": "Some of these results are doubtful; see the notes after them.", "definitions": "The electron barrier is the sheet's conduction edge less the Fermi level, and the hole barrier the Fermi level less its valence edge. The spacing is between the two facing planes of atoms. The work of separation parts the two without letting either relax.", "free_sheet": {"structure": "α", "lattice_A": [4.028, 4.028], "ionisation_energy_eV": 6.893, "electron_affinity_eV": 5.355}, "values": {"electron_barrier_eV": -0.432, "hole_barrier_eV": 1.969, "work_function_of_slab_underside_eV": 4.076, "vacuum_level_change_on_adding_sheet_eV": -0.297, "rigid_work_of_separation_J_per_m2": 0.306, "spacing_between_outer_planes_A": 3.322}, "cells": [{"contact_thickness": "6 planes", "contact_strains": [-0.0312, -0.0312], "area_A2": 182.65, "weight": 0.5, "values": {"electron_barrier_eV": -0.42, "hole_barrier_eV": 1.958, "work_function_of_slab_underside_eV": 4.105, "vacuum_level_change_on_adding_sheet_eV": -0.312, "rigid_work_of_separation_J_per_m2": 0.307, "spacing_between_outer_planes_A": 3.319}, "largest_force_eV_per_A": 0.006, "structure_from_learned_potential": {"cell_A": [[-4.028, 13.953, 0.0], [-10.07, -10.465, 0.0], [0.0, 0.0, 33.695]], "symbols": ["Se", "In", "Se", "In", "Se", "Se", "In", "Se", "In", "Se", "Se", "In", "Se", "In", "Se", "Se", "In", "Se", "In", "Se", "Se", "In", "Se", "In", "Se", "Se", "In", "Se", "In", "Se", "Se", "In", "Se", "In", "Se", "Se", "In", "Se", "In", "Se", "Se", "In", "Se", "In", "Se", "Se", "In", "Se", "In", "Se", "Se", "In", "Se", "In", "Se", "Se", "In", "Se", "In", "Se", "Se", "In", "Se", "In", "Se", "Sb", "Sb", "Sb", "Sb", "Sb", "Sb", "Sb", "Sb", "Sb", "Sb", "Sb", "Sb", "Sb", "Sb", "Sb", "Sb", "Sb", "Sb", "Sb", "Sb", "Sb", "Sb", "Sb", "Sb", "Sb", "Sb", "Sb", "Sb", "Sb", "Sb", "Sb", "Sb", "Sb", "Sb", "Sb", "Sb", "Sb", "Sb", "Sb", "Sb", "Sb", "Sb", "Sb", "Sb", "Sb", "Sb", "Sb", "Sb", "Sb", "Sb", "Sb", "Sb", "Sb", "Sb", "Sb", "Sb", "Sb", "Sb", "Sb", "Sb", "Sb", "Sb", "Sb", "Sb", "Sb", "Sb", "Sb", "Sb", "Sb", "Sb", "Sb", "Sb"], "positions_A": [[-17.849, -6.147, 26.597], [-17.847, -3.813, 25.379], [-17.852, -3.839, 22.854], [-15.856, -4.968, 21.176], [-17.854, -6.149, 19.831], [-19.856, -2.678, 26.65], [-19.86, -0.34, 25.446], [-19.834, -0.356, 22.928], [-17.862, -1.545, 21.212], [-19.929, -2.685, 19.924], [-21.86, 0.832, 26.695], [-21.878, 3.146, 25.436], [-21.838, 3.184, 22.917], [-19.831, 1.966, 21.271], [-21.865, 0.784, 20.008], [-15.836, -2.648, 26.613], [-15.822, -0.33, 25.367], [-15.834, -0.325, 22.841], [-13.824, -1.462, 21.215], [-15.826, -2.645, 19.848], [-17.824, 0.827, 26.629], [-17.85, 3.139, 25.375], [-17.826, 3.159, 22.85], [-15.835, 1.986, 21.161], [-17.854, 0.77, 19.872], [-19.843, 4.32, 26.623], [-19.866, 6.635, 25.37], [-19.857, 6.66, 22.844], [-17.862, 5.504, 21.182], [-19.84, 4.271, 19.869], [-13.826, 0.847, 26.612], [-13.831, 3.163, 25.358], [-13.83, 3.154, 22.831], [-11.782, 2.01, 21.183], [-13.791, 0.85, 19.83], [-15.839, 4.305, 26.614], [-15.844, 6.64, 25.407], [-15.869, 6.643, 22.886], [-13.865, 5.484, 21.222], [-15.867, 4.326, 19.834], [-17.864, 7.807, 26.622], [-17.835, 10.14, 25.407], [-17.883, 10.164, 22.885], [-15.877, 9.017, 21.303], [-17.851, 7.856, 19.876], [-9.79, 0.852, 26.638], [-9.806, 3.166, 25.373], [-9.784, 3.16, 22.848], [-7.731, 2.007, 21.196], [-9.734, 0.825, 19.903], [-11.821, 4.305, 26.619], [-11.825, 6.653, 25.43], [-11.825, 6.604, 22.91], [-9.807, 5.447, 21.197], [-11.849, 4.338, 19.849], [-13.84, 7.79, 26.68], [-13.822, 10.136, 25.491], [-13.837, 10.147, 22.974], [-11.833, 8.937, 21.359], [-13.881, 7.851, 19.973], [-15.849, 11.319, 26.672], [-15.828, 13.633, 25.411], [-15.837, 13.665, 22.89], [-13.783, 12.486, 21.333], [-15.788, 11.354, 19.96], [-9.041, 8.738, 16.684], [-9.013, -6.391, 16.676], [0.024, 0.002, 16.805], [-4.063, -1.122, 16.755], [-8.086, -2.301, 16.647], [-3.031, 2.895, 16.712], [-7.081, 1.77, 16.678], [-11.099, 0.566, 16.72], [-2.03, 6.921, 16.667], [-6.042, 5.792, 16.676], [-10.038, 4.667, 16.7], [-5.05, 9.855, 16.772], [-7.726, 4.081, 15.084], [-11.762, 2.913, 15.174], [-2.721, 9.29, 15.156], [-6.69, 8.146, 15.127], [-10.701, 6.981, 15.102], [-5.705, 12.221, 15.238], [-5.692, -2.872, 15.131], [-9.737, -4.084, 15.089], [-0.654, 2.293, 15.176], [-4.714, 1.168, 15.129], [-8.766, 0.031, 15.1], [-3.703, 5.191, 15.094], [-8.391, 6.395, 12.67], [-12.419, 5.232, 12.67], [-3.356, 11.627, 12.67], [-7.384, 10.465, 12.67], [-7.384, -4.651, 12.67], [-2.35, 0.581, 12.67], [-6.377, -0.581, 12.67], [-10.405, -1.744, 12.67], [-11.412, -5.814, 12.67], [-5.37, 3.488, 12.67], [-9.398, 2.326, 12.67], [-4.364, 7.558, 12.67], [-7.049, 1.744, 11.097], [-11.076, 0.581, 11.097], [-2.014, 6.976, 11.097], [-6.042, 5.814, 11.097], [-10.07, 4.651, 11.097], [-5.035, 9.883, 11.097], [-9.063, 8.72, 11.097], [-9.063, -6.395, 11.097], [-4.028, 13.953, 11.097], [-4.028, -1.163, 11.097], [-8.056, -2.326, 11.097], [-3.021, 2.907, 11.097], [-7.72, 4.07, 8.575], [-11.748, 2.907, 8.575], [-2.685, 9.302, 8.575], [-6.713, 8.139, 8.575], [-10.741, 6.976, 8.575], [-5.706, 12.209, 8.575], [-5.706, -2.907, 8.575], [-9.734, -4.07, 8.575], [-0.671, 2.326, 8.575], [-4.699, 1.163, 8.575], [-8.727, 0.0, 8.575], [-3.692, 5.232, 8.575], [-6.377, -0.581, 7.0], [-10.405, -1.744, 7.0], [-1.343, 4.651, 7.0], [-5.37, 3.488, 7.0], [-9.398, 2.326, 7.0], [-4.364, 7.558, 7.0], [-8.391, 6.395, 7.0], [-12.419, 5.232, 7.0], [-3.356, 11.627, 7.0], [-7.384, 10.465, 7.0], [-7.384, -4.651, 7.0], [-2.35, 0.581, 7.0]]}, "structure_after_dft": {"cell_A": [[-4.028, 13.953, 0.0], [-10.07, -10.465, 0.0], [0.0, 0.0, 33.695]], "symbols": ["Se", "In", "Se", "In", "Se", "Se", "In", "Se", "In", "Se", "Se", "In", "Se", "In", "Se", "Se", "In", "Se", "In", "Se", "Se", "In", "Se", "In", "Se", "Se", "In", "Se", "In", "Se", "Se", "In", "Se", "In", "Se", "Se", "In", "Se", "In", "Se", "Se", "In", "Se", "In", "Se", "Se", "In", "Se", "In", "Se", "Se", "In", "Se", "In", "Se", "Se", "In", "Se", "In", "Se", "Se", "In", "Se", "In", "Se", "Sb", "Sb", "Sb", "Sb", "Sb", "Sb", "Sb", "Sb", "Sb", "Sb", "Sb", "Sb", "Sb", "Sb", "Sb", "Sb", "Sb", "Sb", "Sb", "Sb", "Sb", "Sb", "Sb", "Sb", "Sb", "Sb", "Sb", "Sb", "Sb", "Sb", "Sb", "Sb", "Sb", "Sb", "Sb", "Sb", "Sb", "Sb", "Sb", "Sb", "Sb", "Sb", "Sb", "Sb", "Sb", "Sb", "Sb", "Sb", "Sb", "Sb", "Sb", "Sb", "Sb", "Sb", "Sb", "Sb", "Sb", "Sb", "Sb", "Sb", "Sb", "Sb", "Sb", "Sb", "Sb", "Sb", "Sb", "Sb", "Sb", "Sb", "Sb", "Sb"], "positions_A": [[-17.85, -6.147, 26.643], [-17.85, -3.816, 25.43], [-17.857, -3.838, 22.897], [-15.856, -4.97, 21.218], [-17.855, -6.153, 19.875], [-19.859, -2.678, 26.69], [-19.86, -0.339, 25.495], [-19.846, -0.349, 22.968], [-17.864, -1.53, 21.262], [-19.92, -2.682, 19.96], [-21.865, 0.833, 26.731], [-21.876, 3.15, 25.486], [-21.849, 3.175, 22.959], [-19.836, 1.976, 21.315], [-21.867, 0.796, 20.037], [-15.842, -2.651, 26.661], [-15.825, -0.328, 25.434], [-15.843, -0.327, 22.903], [-13.831, -1.469, 21.266], [-15.834, -2.641, 19.896], [-17.83, 0.828, 26.685], [-17.849, 3.141, 25.441], [-17.831, 3.162, 22.911], [-15.836, 1.99, 21.229], [-17.854, 0.784, 19.925], [-19.847, 4.324, 26.672], [-19.866, 6.637, 25.422], [-19.859, 6.658, 22.889], [-17.854, 5.503, 21.237], [-19.838, 4.278, 19.918], [-13.83, 0.844, 26.675], [-13.833, 3.16, 25.431], [-13.828, 3.149, 22.9], [-11.79, 1.999, 21.246], [-13.8, 0.848, 19.894], [-15.841, 4.309, 26.674], [-15.847, 6.639, 25.463], [-15.858, 6.643, 22.935], [-13.851, 5.48, 21.279], [-15.857, 4.327, 19.896], [-17.866, 7.809, 26.667], [-17.842, 10.141, 25.456], [-17.882, 10.153, 22.926], [-15.869, 9.007, 21.334], [-17.849, 7.85, 19.916], [-9.791, 0.85, 26.686], [-9.806, 3.164, 25.43], [-9.785, 3.151, 22.898], [-7.741, 2.0, 21.243], [-9.746, 0.82, 19.947], [-11.819, 4.306, 26.672], [-11.825, 6.647, 25.479], [-11.818, 6.61, 22.952], [-9.805, 5.448, 21.244], [-11.845, 4.326, 19.906], [-13.841, 7.792, 26.718], [-13.824, 10.136, 25.53], [-13.835, 10.138, 23.006], [-11.826, 8.944, 21.38], [-13.868, 7.84, 20.007], [-15.853, 11.316, 26.712], [-15.833, 13.636, 25.47], [-15.844, 13.645, 22.942], [-13.794, 12.477, 21.366], [-15.8, 11.345, 19.995], [-9.047, 8.745, 16.595], [-9.021, -6.386, 16.57], [0.022, 0.003, 16.692], [-4.059, -1.131, 16.652], [-8.08, -2.312, 16.542], [-3.02, 2.897, 16.629], [-7.081, 1.762, 16.613], [-11.095, 0.563, 16.62], [-2.014, 6.929, 16.573], [-6.037, 5.795, 16.624], [-10.041, 4.671, 16.628], [-5.043, 9.858, 16.67], [-7.72, 4.08, 15.032], [-11.75, 2.917, 15.087], [-2.714, 9.289, 15.059], [-6.692, 8.133, 15.055], [-10.7, 6.977, 15.019], [-5.703, 12.214, 15.133], [-5.688, -2.878, 15.029], [-9.738, -4.084, 14.982], [-0.66, 2.296, 15.075], [-4.716, 1.173, 15.057], [-8.755, 0.032, 15.015], [-3.708, 5.196, 15.027], [-8.391, 6.395, 12.6], [-12.419, 5.232, 12.6], [-3.356, 11.627, 12.6], [-7.384, 10.465, 12.6], [-7.384, -4.651, 12.6], [-2.35, 0.581, 12.6], [-6.377, -0.581, 12.6], [-10.405, -1.744, 12.6], [-11.412, -5.814, 12.6], [-5.37, 3.488, 12.6], [-9.398, 2.326, 12.6], [-4.364, 7.558, 12.6], [-7.049, 1.744, 11.042], [-11.076, 0.581, 11.042], [-2.014, 6.976, 11.042], [-6.042, 5.814, 11.042], [-10.07, 4.651, 11.042], [-5.035, 9.883, 11.042], [-9.063, 8.72, 11.042], [-9.063, -6.395, 11.042], [-4.028, 13.953, 11.042], [-4.028, -1.163, 11.042], [-8.056, -2.326, 11.042], [-3.021, 2.907, 11.042], [-7.72, 4.07, 8.591], [-11.748, 2.907, 8.591], [-2.685, 9.302, 8.591], [-6.713, 8.139, 8.591], [-10.741, 6.976, 8.591], [-5.706, 12.209, 8.591], [-5.706, -2.907, 8.591], [-9.734, -4.07, 8.591], [-0.671, 2.326, 8.591], [-4.699, 1.163, 8.591], [-8.727, 0.0, 8.591], [-3.692, 5.232, 8.591], [-6.377, -0.581, 7.024], [-10.405, -1.744, 7.024], [-1.343, 4.651, 7.024], [-5.37, 3.488, 7.024], [-9.398, 2.326, 7.024], [-4.364, 7.558, 7.024], [-8.391, 6.395, 7.024], [-12.419, 5.232, 7.024], [-3.356, 11.627, 7.024], [-7.384, 10.465, 7.024], [-7.384, -4.651, 7.024], [-2.35, 0.581, 7.024]]}}, {"contact_thickness": "8 planes", "contact_strains": [-0.0312, -0.0312], "area_A2": 182.65, "weight": 0.5, "values": {"electron_barrier_eV": -0.443, "hole_barrier_eV": 1.981, "work_function_of_slab_underside_eV": 4.047, "vacuum_level_change_on_adding_sheet_eV": -0.282, "rigid_work_of_separation_J_per_m2": 0.305, "spacing_between_outer_planes_A": 3.326}, "largest_force_eV_per_A": 0.01, "structure_from_learned_potential": {"cell_A": [[-4.028, 13.953, 0.0], [-10.07, -10.465, 0.0], [0.0, 0.0, 37.784]], "symbols": ["Se", "In", "Se", "In", "Se", "Se", "In", "Se", "In", "Se", "Se", "In", "Se", "In", "Se", "Se", "In", "Se", "In", "Se", "Se", "In", "Se", "In", "Se", "Se", "In", "Se", "In", "Se", "Se", "In", "Se", "In", "Se", "Se", "In", "Se", "In", "Se", "Se", "In", "Se", "In", "Se", "Se", "In", "Se", "In", "Se", "Se", "In", "Se", "In", "Se", "Se", "In", "Se", "In", "Se", "Se", "In", "Se", "In", "Se", "Sb", "Sb", "Sb", "Sb", "Sb", "Sb", "Sb", "Sb", "Sb", "Sb", "Sb", "Sb", "Sb", "Sb", "Sb", "Sb", "Sb", "Sb", "Sb", "Sb", "Sb", "Sb", "Sb", "Sb", "Sb", "Sb", "Sb", "Sb", "Sb", "Sb", "Sb", "Sb", "Sb", "Sb", "Sb", "Sb", "Sb", "Sb", "Sb", "Sb", "Sb", "Sb", "Sb", "Sb", "Sb", "Sb", "Sb", "Sb", "Sb", "Sb", "Sb", "Sb", "Sb", "Sb", "Sb", "Sb", "Sb", "Sb", "Sb", "Sb", "Sb", "Sb", "Sb", "Sb", "Sb", "Sb", "Sb", "Sb", "Sb", "Sb", "Sb", "Sb", "Sb", "Sb", "Sb", "Sb", "Sb", "Sb", "Sb", "Sb", "Sb", "Sb", "Sb", "Sb", "Sb", "Sb", "Sb", "Sb", "Sb", "Sb", "Sb", "Sb", "Sb", "Sb", "Sb", "Sb"], "positions_A": [[-17.85, -6.147, 30.661], [-17.85, -3.811, 29.445], [-17.851, -3.837, 26.92], [-15.856, -4.969, 25.238], [-17.856, -6.146, 23.894], [-19.856, -2.68, 30.727], [-19.864, -0.339, 29.527], [-19.832, -0.354, 27.01], [-17.859, -1.542, 25.28], [-19.934, -2.675, 23.999], [-21.859, 0.835, 30.784], [-21.877, 3.145, 29.515], [-21.839, 3.188, 26.997], [-19.836, 1.969, 25.348], [-21.871, 0.785, 24.094], [-15.84, -2.646, 30.681], [-15.824, -0.329, 29.433], [-15.833, -0.322, 26.908], [-13.822, -1.463, 25.284], [-15.824, -2.643, 23.914], [-17.821, 0.83, 30.701], [-17.851, 3.14, 29.443], [-17.827, 3.16, 26.918], [-15.836, 1.988, 25.222], [-17.86, 0.773, 23.943], [-19.84, 4.324, 30.694], [-19.866, 6.636, 29.435], [-19.859, 6.661, 26.908], [-17.866, 5.504, 25.245], [-19.847, 4.269, 23.938], [-13.829, 0.849, 30.679], [-13.831, 3.164, 29.422], [-13.832, 3.156, 26.896], [-11.784, 2.015, 25.246], [-13.79, 0.849, 23.898], [-15.838, 4.306, 30.681], [-15.844, 6.644, 29.481], [-15.872, 6.641, 26.96], [-13.865, 5.488, 25.293], [-15.867, 4.33, 23.901], [-17.866, 7.809, 30.693], [-17.835, 10.143, 29.48], [-17.885, 10.165, 26.958], [-15.876, 9.014, 25.385], [-17.847, 7.857, 23.945], [-9.79, 0.855, 30.712], [-9.807, 3.165, 29.438], [-9.786, 3.164, 26.913], [-7.737, 2.01, 25.26], [-9.737, 0.82, 23.976], [-11.821, 4.302, 30.688], [-11.828, 6.654, 29.508], [-11.825, 6.605, 26.989], [-9.806, 5.454, 25.262], [-11.85, 4.346, 23.917], [-13.842, 7.788, 30.764], [-13.822, 10.137, 29.581], [-13.838, 10.148, 27.066], [-11.832, 8.942, 25.45], [-13.876, 7.858, 24.055], [-15.854, 11.323, 30.755], [-15.827, 13.633, 29.485], [-15.84, 13.67, 26.965], [-13.787, 12.487, 25.421], [-15.783, 11.35, 24.04], [-9.041, 8.735, 20.755], [-9.016, -6.395, 20.752], [0.023, 0.001, 20.866], [-4.059, -1.122, 20.82], [-8.081, -2.3, 20.726], [-3.032, 2.896, 20.778], [-7.077, 1.772, 20.745], [-11.098, 0.568, 20.787], [-2.034, 6.926, 20.742], [-6.043, 5.793, 20.742], [-10.039, 4.664, 20.767], [-5.051, 9.858, 20.833], [-7.726, 4.08, 19.149], [-11.76, 2.912, 19.234], [-2.718, 9.292, 19.221], [-6.692, 8.145, 19.19], [-10.705, 6.981, 19.172], [-5.705, 12.221, 19.294], [-5.693, -2.875, 19.202], [-9.737, -4.083, 19.169], [-0.655, 2.296, 19.24], [-4.712, 1.169, 19.192], [-8.761, 0.028, 19.17], [-3.702, 5.196, 19.162], [-8.391, 6.395, 16.758], [-12.419, 5.232, 16.758], [-3.356, 11.627, 16.758], [-7.384, 10.465, 16.758], [-7.384, -4.651, 16.758], [-2.35, 0.581, 16.758], [-6.377, -0.581, 16.758], [-10.405, -1.744, 16.758], [-11.412, -5.814, 16.758], [-5.37, 3.488, 16.758], [-9.398, 2.326, 16.758], [-4.364, 7.558, 16.758], [-7.049, 1.744, 15.184], [-11.076, 0.581, 15.184], [-2.014, 6.976, 15.184], [-6.042, 5.814, 15.184], [-10.07, 4.651, 15.184], [-5.035, 9.883, 15.184], [-9.063, 8.72, 15.184], [-9.063, -6.395, 15.184], [-4.028, 13.953, 15.184], [-4.028, -1.163, 15.184], [-8.056, -2.326, 15.184], [-3.021, 2.907, 15.184], [-7.72, 4.07, 12.646], [-11.748, 2.907, 12.646], [-2.685, 9.302, 12.646], [-6.713, 8.139, 12.646], [-10.741, 6.976, 12.646], [-5.706, 12.209, 12.646], [-5.706, -2.907, 12.646], [-9.734, -4.07, 12.646], [-0.671, 2.326, 12.646], [-4.699, 1.163, 12.646], [-8.727, 0.0, 12.646], [-3.692, 5.232, 12.646], [-6.377, -0.581, 11.073], [-10.405, -1.744, 11.073], [-1.343, 4.651, 11.073], [-5.37, 3.488, 11.073], [-9.398, 2.326, 11.073], [-4.364, 7.558, 11.073], [-8.391, 6.395, 11.073], [-12.419, 5.232, 11.073], [-3.356, 11.627, 11.073], [-7.384, 10.465, 11.073], [-7.384, -4.651, 11.073], [-2.35, 0.581, 11.073], [-7.049, 1.744, 8.576], [-11.076, 0.581, 8.576], [-2.014, 6.976, 8.576], [-6.042, 5.814, 8.576], [-10.07, 4.651, 8.576], [-5.035, 9.883, 8.576], [-9.063, 8.72, 8.576], [-9.063, -6.395, 8.576], [-4.028, 13.953, 8.576], [-4.028, -1.163, 8.576], [-8.056, -2.326, 8.576], [-3.021, 2.907, 8.576], [-5.706, -2.907, 7.0], [-9.734, -4.07, 7.0], [-10.741, -8.139, 7.0], [-4.699, 1.163, 7.0], [-8.727, 0.0, 7.0], [-3.692, 5.232, 7.0], [-7.72, 4.07, 7.0], [-11.748, 2.907, 7.0], [-12.755, -1.163, 7.0], [-6.713, 8.139, 7.0], [-10.741, 6.976, 7.0], [-5.706, 12.209, 7.0]]}, "structure_after_dft": {"cell_A": [[-4.028, 13.953, 0.0], [-10.07, -10.465, 0.0], [0.0, 0.0, 37.784]], "symbols": ["Se", "In", "Se", "In", "Se", "Se", "In", "Se", "In", "Se", "Se", "In", "Se", "In", "Se", "Se", "In", "Se", "In", "Se", "Se", "In", "Se", "In", "Se", "Se", "In", "Se", "In", "Se", "Se", "In", "Se", "In", "Se", "Se", "In", "Se", "In", "Se", "Se", "In", "Se", "In", "Se", "Se", "In", "Se", "In", "Se", "Se", "In", "Se", "In", "Se", "Se", "In", "Se", "In", "Se", "Se", "In", "Se", "In", "Se", "Sb", "Sb", "Sb", "Sb", "Sb", "Sb", "Sb", "Sb", "Sb", "Sb", "Sb", "Sb", "Sb", "Sb", "Sb", "Sb", "Sb", "Sb", "Sb", "Sb", "Sb", "Sb", "Sb", "Sb", "Sb", "Sb", "Sb", "Sb", "Sb", "Sb", "Sb", "Sb", "Sb", "Sb", "Sb", "Sb", "Sb", "Sb", "Sb", "Sb", "Sb", "Sb", "Sb", "Sb", "Sb", "Sb", "Sb", "Sb", "Sb", "Sb", "Sb", "Sb", "Sb", "Sb", "Sb", "Sb", "Sb", "Sb", "Sb", "Sb", "Sb", "Sb", "Sb", "Sb", "Sb", "Sb", "Sb", "Sb", "Sb", "Sb", "Sb", "Sb", "Sb", "Sb", "Sb", "Sb", "Sb", "Sb", "Sb", "Sb", "Sb", "Sb", "Sb", "Sb", "Sb", "Sb", "Sb", "Sb", "Sb", "Sb", "Sb", "Sb", "Sb", "Sb", "Sb", "Sb"], "positions_A": [[-17.851, -6.146, 30.7], [-17.851, -3.815, 29.486], [-17.858, -3.835, 26.954], [-15.856, -4.967, 25.273], [-17.856, -6.151, 23.931], [-19.861, -2.677, 30.746], [-19.86, -0.338, 29.549], [-19.85, -0.345, 27.023], [-17.866, -1.526, 25.318], [-19.919, -2.68, 24.013], [-21.867, 0.833, 30.785], [-21.877, 3.15, 29.541], [-21.851, 3.176, 27.014], [-19.836, 1.98, 25.369], [-21.866, 0.801, 24.088], [-15.844, -2.652, 30.718], [-15.826, -0.328, 29.492], [-15.844, -0.325, 26.962], [-13.832, -1.467, 25.32], [-15.836, -2.638, 23.952], [-17.832, 0.828, 30.743], [-17.849, 3.142, 29.499], [-17.832, 3.166, 26.97], [-15.836, 1.993, 25.288], [-17.853, 0.789, 23.981], [-19.849, 4.326, 30.729], [-19.866, 6.638, 29.478], [-19.86, 6.66, 26.946], [-17.853, 5.506, 25.293], [-19.837, 4.283, 23.974], [-13.83, 0.844, 30.734], [-13.834, 3.16, 29.49], [-13.828, 3.151, 26.96], [-11.791, 2.0, 25.302], [-13.802, 0.85, 23.951], [-15.842, 4.31, 30.733], [-15.848, 6.639, 29.518], [-15.856, 6.646, 26.99], [-13.85, 5.482, 25.333], [-15.857, 4.329, 23.954], [-17.867, 7.81, 30.723], [-17.844, 10.142, 29.511], [-17.882, 10.154, 26.982], [-15.868, 9.01, 25.384], [-17.85, 7.852, 23.971], [-9.792, 0.85, 30.742], [-9.806, 3.164, 29.487], [-9.786, 3.152, 26.956], [-7.742, 2.001, 25.298], [-9.749, 0.823, 24.002], [-11.819, 4.307, 30.73], [-11.826, 6.647, 29.534], [-11.817, 6.613, 27.006], [-9.806, 5.45, 25.299], [-11.845, 4.327, 23.963], [-13.842, 7.793, 30.772], [-13.826, 10.136, 29.583], [-13.835, 10.14, 27.058], [-11.826, 8.948, 25.428], [-13.867, 7.841, 24.058], [-15.854, 11.316, 30.766], [-15.835, 13.636, 29.526], [-15.844, 13.644, 26.999], [-13.796, 12.479, 25.417], [-15.803, 11.348, 24.047], [-9.046, 8.746, 20.642], [-9.02, -6.385, 20.617], [0.022, 0.004, 20.741], [-4.058, -1.132, 20.7], [-8.079, -2.312, 20.587], [-3.02, 2.897, 20.678], [-7.081, 1.762, 20.662], [-11.094, 0.563, 20.667], [-2.013, 6.93, 20.62], [-6.036, 5.796, 20.674], [-10.041, 4.672, 20.678], [-5.041, 9.858, 20.718], [-7.719, 4.081, 19.083], [-11.749, 2.919, 19.137], [-2.713, 9.29, 19.106], [-6.69, 8.133, 19.104], [-10.699, 6.976, 19.067], [-5.703, 12.214, 19.182], [-5.688, -2.878, 19.076], [-9.737, -4.084, 19.028], [-0.661, 2.297, 19.124], [-4.716, 1.174, 19.107], [-8.754, 0.033, 19.063], [-3.708, 5.196, 19.076], [-8.391, 6.395, 16.654], [-12.419, 5.232, 16.654], [-3.356, 11.627, 16.654], [-7.384, 10.465, 16.654], [-7.384, -4.651, 16.654], [-2.35, 0.581, 16.654], [-6.377, -0.581, 16.654], [-10.405, -1.744, 16.654], [-11.412, -5.814, 16.654], [-5.37, 3.488, 16.654], [-9.398, 2.326, 16.654], [-4.364, 7.558, 16.654], [-7.049, 1.744, 15.096], [-11.076, 0.581, 15.096], [-2.014, 6.976, 15.096], [-6.042, 5.814, 15.096], [-10.07, 4.651, 15.096], [-5.035, 9.883, 15.096], [-9.063, 8.72, 15.096], [-9.063, -6.395, 15.096], [-4.028, 13.953, 15.096], [-4.028, -1.163, 15.096], [-8.056, -2.326, 15.096], [-3.021, 2.907, 15.096], [-7.72, 4.07, 12.662], [-11.748, 2.907, 12.662], [-2.685, 9.302, 12.662], [-6.713, 8.139, 12.662], [-10.741, 6.976, 12.662], [-5.706, 12.209, 12.662], [-5.706, -2.907, 12.662], [-9.734, -4.07, 12.662], [-0.671, 2.326, 12.662], [-4.699, 1.163, 12.662], [-8.727, 0.0, 12.662], [-3.692, 5.232, 12.662], [-6.377, -0.581, 11.104], [-10.405, -1.744, 11.104], [-1.343, 4.651, 11.104], [-5.37, 3.488, 11.104], [-9.398, 2.326, 11.104], [-4.364, 7.558, 11.104], [-8.391, 6.395, 11.104], [-12.419, 5.232, 11.104], [-3.356, 11.627, 11.104], [-7.384, 10.465, 11.104], [-7.384, -4.651, 11.104], [-2.35, 0.581, 11.104], [-7.049, 1.744, 8.666], [-11.076, 0.581, 8.666], [-2.014, 6.976, 8.666], [-6.042, 5.814, 8.666], [-10.07, 4.651, 8.666], [-5.035, 9.883, 8.666], [-9.063, 8.72, 8.666], [-9.063, -6.395, 8.666], [-4.028, 13.953, 8.666], [-4.028, -1.163, 8.666], [-8.056, -2.326, 8.666], [-3.021, 2.907, 8.666], [-5.706, -2.907, 7.101], [-9.734, -4.07, 7.101], [-10.741, -8.139, 7.101], [-4.699, 1.163, 7.101], [-8.727, 0.0, 7.101], [-3.692, 5.232, 7.101], [-7.72, 4.07, 7.101], [-11.748, 2.907, 7.101], [-12.755, -1.163, 7.101], [-6.713, 8.139, 7.101], [-10.741, 6.976, 7.101], [-5.706, 12.209, 7.101]]}}], "notes_on_the_results": {"known_limit": "For monolayer α-In₂Se₃ (octahedral In down) on Sb(0001), the barriers depend on where in the sheet its HSE06 edges are lined up. If r²SCAN+rVV10's potential is read at the face that is away from the contact, in place of the innermost atoms, the electron barrier is about 0.18 eV higher, and the hole barrier as much lower, which is 12% of the sheet's gap. Which reading is the better is untested here, so that is an uncertainty, and not a correction. Both come from the same runs of our DFT code, and differ because the contact doesn't shift the potential evenly through the sheet.", "notes": ["the sheet is polar, so its ionisation energy and affinity are those of the side that faces the contact; on the free sheet's far side the vacuum level differs from that side's by −1.36 eV, in r²SCAN", "in the slab's own method the sheet's conduction edge lies at −0.56 eV from the Fermi level, so with 0.1 eV of smearing electrons enter that band and hold the Fermi level there; the electron barrier uses HSE06's edge with its spin–orbit shift, which lies at +0.13 eV from that one"]}, "run_times": ["starting structure from the learned potential PET-MAD, 2 runs (137 to 161 atoms): 32 to 36 s each on 16 vCPUs (Intel Xeon).", "r²SCAN+rVV10 relaxation in our DFT code, 2 runs (137 to 161 atoms): 1,137 to 1,234 s each on 60 vCPUs (AMD EPYC).", "r²SCAN+rVV10 single point in our DFT code, 2 runs (137 to 161 atoms): 215 to 321 s each on 60 vCPUs (AMD EPYC).", "r²SCAN+rVV10 single points on the whole and its two parts in our DFT code, 2 runs (137 to 161 atoms): 478 to 603 s each on 60 vCPUs (AMD EPYC)."]}